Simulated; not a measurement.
{"formula": "ScCoAs", "space_group": "Pnma", "property": "magnetocrystalline anisotropy and orbital moments", "method": {"name": "r²SCAN with spin–orbit coupling, in the projected form, by second variation, summed by tetrahedra, without the spins' canting", "program": "dft", "known_error": "On 20 ferromagnetic metals in our tests, given their measured structures and orders, it had the measured easy direction for 16 and the anisotropy constant within a factor of two for 10, but another order can reverse its sign. r²SCAN has no unique form for spins that can tilt. On 60 random magnets with small cells, in the DFT code but with smearing, older PAW data and coarser k-meshes, the spin–orbit part in its multicollinear form, which we trust less, differed from the projected form's by a median of 21%, and had the other sign for 6."}, "notes": ["The anisotropy field is 2K/M, the magnetic hardness is √(K/μ₀M²), and the bound on the energy product is for a coercivity as large as that field.", "The anisotropy is for 0 K, and includes the dipolar energy. We haven't tested the orbital moments against measurements.", "The remaining notes are on the crystal's structure and ground state.", "r²SCAN puts the magnetic metals Cr, Fe and Co too low in energy beside many of their compounds, so one that has been made can seem unstable, most of all where that element is among its competing phases.", "r²SCAN can give a metal moments that are too large, or that the real one lacks, and can choose the wrong order."], "values": {"anisotropy_constant_MJ_per_m3": 0.058, "anisotropy_energy_meV_per_magnetic_atom": 0.016, "easy_axis": "b", "hard_axis": "a", "direction_is_clear_of_the_k_point_error": true, "anisotropy_field_T": 0.59, "magnetic_hardness_parameter": 1.1, "bound_on_the_energy_product_kJ_per_m3": 12, "spin_magnetisation_T": 0.25, "orbital_moments_μB": {"spins along b": {"Sc": -0.01, "Co": 0.059}, "spins along c": {"Sc": -0.007, "Co": 0.064}}}, "structure": {"cell": {"a": 6.449, "b": 3.944, "c": 7.106}, "sites": [["Sc", "4c", 0.0086, 0.25, 0.1933], ["Co", "4c", 0.1499, 0.25, 0.5611], ["As", "4c", 0.2764, 0.25, 0.8862]], "relaxed_in": "r²SCAN", "starting_structure": "a calculated one from the Open Quantum Materials Database"}, "ground_state": {"method": "r²SCAN", "program": "dft", "energy_above_hull_meV_per_atom": 133, "magnetic_order": "ferromagnetic"}, "notes_on_the_results": {"notes": ["Spin–orbit coupling is added to the collinear state by second variation. In r²SCAN the spin moments within atomic spheres are Sc −0.11, Co 1.16, As 0.05 μB.", "The easiest direction is b. Spins along c cost 0.0164 meV per magnetic atom more, and along a, the hardest, 0.0917. The barrier between the first two is K = 0.058 MJ/m³, to within about 0.011 from the k-points and how they are summed.", "In meV per magnetic atom, the energy along c less that along b is made of +0.0175 from spin–orbit coupling in second variation with smearing, −0.0038 from removing the smearing and +0.0026 from the dipolar fields between the atoms (without a sample's shape). Half the change in each element's spin–orbit energy is Sc +0.0048, Co +0.0321, As −0.0184. That splits what two elements cause together equally between them, and would add up to the first part if second order were exact.", "Orbital moments are means over a site's atoms, projected on orthogonalised (Löwdin) atomic orbitals, in second variation, and positive where parallel to the atom's spin.", "The dipolar part is summed over the spin density of the run without spin–orbit coupling. It leaves out each atom's field on itself, taking an atom to be all the points that lie nearest to it. With touching spheres as the atoms, it would be +0.0027 meV per magnetic atom, in place of +0.0026.", "In its projected form, r²SCAN sees the spin density only along the direction that is being tested, so a tilt of the spins away from that direction has no exchange field. Symmetry lets the spins cant when they lie along some of these directions. The projected form leaves out the energy of that canting, which can exceed the whole anisotropy, and reverse its sign.", "The finest k-mesh has 2,000 points. The directions' energies are summed on it by tetrahedra, which have no smearing but converge more slowly with the k-mesh. The density, the spin and orbital moments and the elements' shares have a Gaussian smearing of 0.1 eV. The PAW data and the cutoff, of 561 eV, are the defaults of the DFT code."]}, "run_times": {"this_property": ["r²SCAN single point (12 atoms, 250 k-points, spin-polarised): 15 s on 8 vCPUs (Intel Xeon).", "NumPy and SciPy, dipolar sum over the spin density: 3 s on 8 vCPUs (Intel Xeon).", "r²SCAN single point with force-theorem magnetic anisotropy, continued from the converged state (12 atoms, 250 k-points, 2,000-point k-mesh for the non-self-consistent bands, spin-polarised): 2.5 min on 8 vCPUs (Intel Xeon).", "Together these used 22 vCPU-minutes."]}}